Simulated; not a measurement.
{"formula": "FeAuO3", "space_group": "C2/m", "property": "relaxed structure and formation energy", "method": {"name": "r²SCAN+U (U = 2.5 eV on Fe)", "program": "our DFT code", "known_error": "On oxides and halides with a U in our tests, it missed measured formation enthalpies by 0.03 eV per atom and volumes by 1% on average. Its competing phases and elements may have used any of our builds. Put on one zero, their energies agreed within 0.13 meV per atom in nine of ten, but about one magnetic run in fifty ended in another state."}, "notes": ["A learned potential took the relaxation's first steps, and DFT finished it. No distortion of lower symmetry was looked for, except any that an order of spins or orbitals brings, so the crystal may be unstable against one.", "The values with spin–orbit coupling rest on a further run, with no atom moved and the spins started along c. All the others leave it out. In our tests on six compounds, our DFT code and VASP differed by 0.01 eV per atom on average in the coupling's effect on the formation energy.", "The hull is built from a list of measured and predicted phases of these elements, in the same method. Most of those were relaxed by a learned potential and then loosely by DFT, which in a few left the potential's cell as it was.", "The energies of the metals with a U, and of O₂, F₂ and Cl₂, each have a shift that is fitted to measured formation enthalpies.", "A label such as O1 counts that element's sites, in the structure's order.", "The formation energy is relative to Fe's fitted energy, fcc Au and O₂'s fitted energy.", "Our list of phases has no other structure of this formula, so none was compared.", "Its gap is called direct or indirect in the zone of the magnetic cell, which is twice as large as the crystal's primitive cell and folds its bands.", "In our tests on oxides, the gap in r²SCAN with a U missed measured ones by 0.5 eV on average, and was about as often too wide as too narrow.", "r²SCAN+U can choose the wrong magnetic order, or give one to a crystal that really has none."], "values": {"formation_energy_eV_per_atom": -0.859, "energy_above_hull_meV_per_atom": 118, "band_gap_eV": 0.82, "gap_is_direct": false, "least_direct_gap_eV": 0.9, "density_g_per_cm3": 8.03, "volume_Å3_per_atom": 12.44, "magnetic_order": "antiferromagnetic", "kind_of_order_is_decided_in_this_method": true, "net_moment_μB_per_formula_unit": 0.0, "formation_energy_with_spin_orbit_eV_per_atom": -0.88, "band_gap_with_spin_orbit_eV": 0.9, "dimensions_of_bonding": 3, "is_polar": false, "nearest_neighbours_Å": {"Fe–O": 1.91, "Au–O": 1.97}, "neighbours": {"Fe": "5 O (1 at 1.91, 2 at 1.98 and 2 at 1.99 Å) [FeO₅ square pyramid]", "Au": "4 O (2 at 1.97 and 2 at 2.02 Å) and 3 Au (2 at 3.00 and 1 at 3.08 Å) [AuO₄ square, angles 81 to 95°]", "O1": "1 Fe at 1.91 Å and 2 Au at 2.02 Å", "O2": "1 Au at 1.97 Å and 2 Fe at 1.98 and 1.99 Å"}, "shortest_distances_of_other_pairs_Å": {"Fe–Fe": 3.0, "Fe–Au": 3.43}, "lowest_mixture_of_other_formulas": [{"formula": "FeAu3O6", "space_group": "C2/m", "share_of_atoms": 0.667, "formation_energy_eV_per_atom": -0.613, "structure_is_by_analogy": true}, {"formula": "Fe2O3", "space_group": "R-3c", "share_of_atoms": 0.333, "formation_energy_eV_per_atom": -1.703, "structure_is_from": "the Materials Project"}], "energy_above_that_mixture_meV_per_atom": 118}, "structure": {"cell": {"a": 10.151, "b": 8.371, "c": 3.003, "beta": 102.91}, "sites": [["Fe", "4i", 0.1778, 0, 0.7024], ["Au", "4g", 0, 0.3161, 0], ["O", "4i", 0.3704, 0, 0.8239], ["O", "8j", 0.1381, 0.1477, 0.1699]], "relaxed_in": "r²SCAN+U (U = 2.5 eV on Fe)", "before_relaxation": {"source": "a calculated one from the Alexandria database", "space_group": "C2/m", "cell": {"a": 10.492, "b": 8.474, "c": 3.046, "beta": 105.75}, "sites": [["Fe", "4i", 0.1776, 0, 0.6854], ["Au", "4g", 0, 0.3156, 0], ["O", "4i", 0.3693, 0, 0.8553], ["O", "8j", 0.1402, 0.1485, 0.1497]]}}, "notes_on_the_results": {"notes": ["Through its 5 O, Fe shares edges with 2 Fe, and corners with 6 Au. Through its 4 O, Au shares an edge with 1 Au, and corners with 6 Fe.", "Occupations of the d shells' natural orbitals, out of 1 for each spin, with U = 2.5 eV on Fe: Fe, majority 0.99 × 3, 0.98 × 2 and minority 0.28, 0.19, 0.17, 0.13, 0.07."]}, "run_times": {"relaxation_and_ground_state": ["The learned potential PET-OMat, first guess at the structure, which DFT may not use (10 atoms): 10 s on 4 vCPUs (AMD EPYC).", "Our DFT code, r²SCAN+U single point, 10 runs (10 atoms): from 10 s (150 k-points, light settings) to 24 s (150 k-points, spin-polarised, light settings) on 4 vCPUs (AMD EPYC), summing to 2.8 min.", "Our DFT code, r²SCAN+U single point, 15 runs (spin-polarised): from 8 s (20 atoms, 75 k-points, light settings) to 23 s (40 atoms, 45 k-points, light settings) on 16 vCPUs, summing to 3.7 min.", "Our DFT code, r²SCAN+U search for the lowest filling of the orbitals (10 atoms, 24 k-points, spin-polarised, light settings): 28 s on 4 vCPUs (AMD EPYC).", "Our DFT code, r²SCAN+U relaxation, 2 runs (spin-polarised): 27 s (10 atoms, 180 k-points, 12 steps) and 28 s (20 atoms, 80 k-points, 6 steps) on 16 vCPUs (AMD EPYC).", "Our DFT code, r²SCAN+U single point with band energies, 3 runs (20 atoms, spin-polarised): from 10 s (48 k-points, bands at 13 k-points) to 38 s (144 k-points, bands at 169 k-points) on 16 vCPUs (AMD EPYC), summing to 68 s.", "Our DFT code, r²SCAN+U+SOC single point with band energies (20 atoms, 48 k-points, bands at 13 k-points): 33 s on 16 vCPUs (AMD EPYC).", "Together these used 1.9 vCPU-hours."]}}